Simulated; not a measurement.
{"series": "Mo(CO)6* + O* → Mo(CO)5* + CO2*, on the clean faces of conductors", "what_changes": "the face", "about": "These values are gathered from the members' own records, and the series may have further members that aren't given here. A pair of members is compared in the methods that have both. The methods disagree on it if two put it in opposite orders, each by more than any stated margin, and it's otherwise too close to tell if one is within that margin. Signs are counted likewise. A percentage is null where the mean size is within the margin. Agreement between methods doesn't show that they're right.", "quantities": [{"quantity": "the reaction's energy, in eV", "methods_and_checks": ["Plane-wave PAW DFT. rev-vdW-DF2 made the structures and vibrations, from starts that learned potentials proposed, and r²SCAN+rVV10, optB88-vdW and RPBE are single points on those structures. optB88-vdW is close kin to rev-vdW-DF2, so their agreement shows little, and RPBE has no dispersion, so it binds large fragments too weakly. A star marks what is adsorbed. Each fragment is alone in its cell on a clean face, where a film that grows is crowded and rough. Energies are electronic, with no zero-point energy unless they say so. Against 9 binding energies of H, O and small molecules on Ru, Rh and Ir, derived from measurements, the mean absolute error was 0.33 eV (29% of the mean size) in rev-vdW-DF2, 0.49 (43%) in r²SCAN+rVV10, 0.33 (29%) in optB88-vdW and 0.29 (25%) in RPBE. In rev-vdW-DF2, all of them were too strong. RPBE's error is mostly that of NH₃ and two alkanes, which it binds too weakly or not at all. In rev-vdW-DF2, 7 differences between them of over 0.2 eV (0.61 on average) were 25% off, and 100% had the right sign. So rev-vdW-DF2 missed our pass mark (0.2 eV and 25%, with differences under 50% off and 85% right in sign). Trends between faces are barely tested. No measured case had a halogen, a precursor or a large ligand, or was on Mo or a compound. In all 26 whole reactions that were checked against tabulated enthalpies (of metal halides, carbonyls and RuO₄), all four methods put the way from the gaseous precursor to the film too far uphill, by a mean 1.6 to 1.9 eV a molecule (47% to 57% of the mean size). Their spread doesn't show this error, and how it's shared among the steps is unknown."], "members": [{"member": "Mo(110)", "rev-vdW-DF2": 0.05, "r²SCAN+rVV10": -0.01, "optB88-vdW": 0.17, "RPBE": 0.32}, {"member": "Mo(111)", "rev-vdW-DF2": -0.49, "r²SCAN+rVV10": -0.64, "optB88-vdW": -0.43, "RPBE": -0.42}, {"member": "Mo(321)", "rev-vdW-DF2": 0.1, "r²SCAN+rVV10": 0.04, "optB88-vdW": 0.21, "RPBE": 0.33}], "agreement": {"margin": 0.05, "all methods but RPBE": {"on_each_member's_sign": {"agree": 1, "disagree": 0, "too_close_to_tell": 2}, "on_each_pair's_order": {"agree": 2, "disagree": 0, "too_close_to_tell": 1}}, "all methods": {"on_each_member's_sign": {"agree": 1, "disagree": 0, "too_close_to_tell": 2}, "on_each_pair's_order": {"agree": 2, "disagree": 0, "too_close_to_tell": 1}}, "r²SCAN+rVV10 against rev-vdW-DF2": {"on_each_member's_sign": {"agree": 1, "disagree": 0, "too_close_to_tell": 2}, "on_each_pair's_order": {"agree": 2, "disagree": 0, "too_close_to_tell": 1}, "mean_difference": -0.09, "mean_absolute_difference_as_percent_of_the_mean_size": 42.2, "mean_absolute_difference_in_changes_between_members_as_percent_of_their_mean_size": 15.3}, "optB88-vdW against rev-vdW-DF2": {"on_each_member's_sign": {"agree": 2, "disagree": 0, "too_close_to_tell": 1}, "on_each_pair's_order": {"agree": 2, "disagree": 0, "too_close_to_tell": 1}, "mean_difference": 0.0967, "mean_absolute_difference_as_percent_of_the_mean_size": 45.3, "mean_absolute_difference_in_changes_between_members_as_percent_of_their_mean_size": 10.2}, "RPBE against rev-vdW-DF2": {"on_each_member's_sign": {"agree": 2, "disagree": 0, "too_close_to_tell": 1}, "on_each_pair's_order": {"agree": 2, "disagree": 0, "too_close_to_tell": 1}, "mean_difference": 0.19, "mean_absolute_difference_as_percent_of_the_mean_size": 89.1, "mean_absolute_difference_in_changes_between_members_as_percent_of_their_mean_size": 33.9}}}, {"quantity": "the barrier, as the rise from the reactants to the highest of them, the top and the products, in eV", "methods_and_checks": ["Plane-wave PAW DFT. rev-vdW-DF2 made the structures and vibrations, from starts that learned potentials proposed, and r²SCAN+rVV10, optB88-vdW and RPBE are single points on those structures. optB88-vdW is close kin to rev-vdW-DF2, so their agreement shows little, and RPBE has no dispersion, so it binds large fragments too weakly. A star marks what is adsorbed. Each fragment is alone in its cell on a clean face, where a film that grows is crowded and rough. Energies are electronic, with no zero-point energy unless they say so. Against 15 barriers of small molecules on Ru, Rh, Ir and NiAl, derived from measurements (three are those of functionals that match molecular beams, one of them RPBE), the mean absolute error was 0.41 eV (46% of the mean size) in rev-vdW-DF2, 0.50 (55%) in r²SCAN+rVV10, 0.35 (39%) in optB88-vdW and 0.16 (18%) in RPBE. On average rev-vdW-DF2 put the 7 from the gas 0.56 eV (77%) too low, the 5 splittings on the surface 0.29 eV (31%) too low and the 3 recombinations 0.28 eV (22%) too high. In rev-vdW-DF2, 29 differences between them of over 0.2 eV (0.87 on average) were 58% off, and 86% had the right sign. So rev-vdW-DF2 missed our pass mark (0.2 eV and 25%, with differences under 50% off and 85% right in sign). RPBE met it. Trends between faces are barely tested. No measured case had a halogen, a precursor or a large ligand, or was on Mo or a silicide. In all 26 whole reactions that were checked against tabulated enthalpies (of metal halides, carbonyls and RuO₄), all four methods put the way from the gaseous precursor to the film too far uphill, by a mean 1.6 to 1.9 eV a molecule (47% to 57% of the mean size). Their spread doesn't show this error, and how it's shared among the steps is unknown."], "members": [{"member": "Mo(110)", "rev-vdW-DF2": 1.72, "r²SCAN+rVV10": 1.87, "optB88-vdW": 1.68, "RPBE": 1.51}, {"member": "Mo(111)", "note": "The minimum just before the top, with the reactants side by side, lies 0.30 eV below them apart, so the barrier from there is that much higher.", "rev-vdW-DF2": 1.35, "r²SCAN+rVV10": 1.34, "optB88-vdW": 1.34, "RPBE": 1.26}, {"member": "Mo(321)", "optB88-vdW": 2.17, "RPBE": 2.27}]}]}